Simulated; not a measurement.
{"formula": "CsSrSbSe4", "space_group": "P2_1/m", "property": "Mössbauer parameters", "of": {"nucleus": "121Sb"}, "method": {"name": "r²SCAN+rVV10", "program": "dft", "known_error": "In our tests its isomer shifts missed 16 measured ones by 0.5 mm/s on average, and its quadrupole couplings missed 83 measured ones of various elements, three of them Sb's, by 10% in the median."}, "notes": ["The parameters are for atoms at rest. Velocities are for the γ ray of 37.13 keV. The coupling is eQVzz, for the ground level's tabulated quadrupole moment Q of −543 mb (Stone, IAEA, INDC(NDS)-0833, 2021).", "The isomer shift is against InSb, from the density at the nucleus by a straight line that is fitted to the measured shifts of 16 sites. In our tests that line put InSb itself at +0.47 mm/s, and not at zero. How well it ranks similar crystals hasn't been tested.", "Spin–orbit coupling is left out, which can move the gradients at and beside Sb. In our tests it moved some heavy elements' by next to nothing, and Bi's in Bi₂Se₃ by over half.", "Where the asymmetry is near 1, the signs and Vzz's axis say little.", "The remaining notes are on the crystal's structure and ground state.", "The gap in r²SCAN+rVV10 is typically 20 to 30% too narrow, by our tests."], "values": {"sites": {"Sb": {"isomer_shift_mm_per_s": 1.85, "quadrupole_coupling_mm_per_s": -0.57, "Vzz_1e21_V_per_m2": 1.3, "asymmetry": 0.88, "Vzz_axis": "towards a neighbouring Se"}}}, "structure": {"cell": {"a": 7.22, "b": 7.299, "c": 9.674, "beta": 108.09}, "sites": [["Cs", "2e", 0.2422, 0.25, 0.4376], ["Sr", "2e", 0.2623, 0.25, 0.9457], ["Sb", "2e", 0.7079, 0.25, 0.8208], ["Se", "2e", 0.9062, 0.25, 0.6539], ["Se", "2e", 0.9154, 0.25, 0.0782], ["Se", "4f", 0.483, 0.5154, 0.7812]], "relaxed_in": "r²SCAN+rVV10", "starting_structure": "a calculated one from the Alexandria database"}, "ground_state": {"method": "r²SCAN+rVV10", "program": "dft", "energy_above_hull_meV_per_atom": 21, "magnetic_order": "none"}, "notes_on_the_results": {"notes": ["By Löwdin's projections, Sb's valence shell holds 1.38 s and 2.62 p electrons, of which the p orbital along the axis of Vzz holds 0.87 electrons, and the two across it 0.88 each on average. These counts move charge from anions to cations, so they compare only between sites with like neighbours, and to about 0.03 electron. In our tests an imbalance of under 0.2 electron followed the gradient poorly. In a few test crystals an s electron was worth about −19 mm/s of shift, and a p electron +1."]}, "run_times": {"this_property": ["r²SCAN+rVV10 single point with electric field gradients (14 atoms, 80 k-points): 18 s on 16 vCPUs (Intel Xeon).", "r²SCAN+rVV10 single point (14 atoms, 80 k-points): 25 s on 16 vCPUs (Intel Xeon).", "Together these used 11 vCPU-minutes."]}}